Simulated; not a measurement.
{"formula": "Mg3CrN4", "space_group": "Pmn2_1", "property": "Bader charges", "method": {"name": "r²SCAN, with Bader's analysis of the density", "program": "our DFT code", "known_error": "In our tests on over 100 crystals, our DFT code's and VASP's mean charges of an element differed by 0.01 e in the median, and by about 0.3 e at most, in perchlorates, where our DFT code's match a calculation with all the electrons."}, "notes": ["Sites are numbered by element in the order of the structure's list, and are given only where an element's atoms differ by 0.05 e or more.", "A Bader charge is not an oxidation state: in a salt it's usually smaller, and in an alloy it also counts how the atoms share the space.", "Our own script averages the atoms' charges, and gives any maximum of the density on a bond between two like atoms of a non-metal or metalloid to those atoms.", "The remaining notes are on the crystal's structure and ground state.", "The gap in r²SCAN is typically 20 to 30% too narrow, by our tests."], "values": {"mean_charges_e": {"Mg": 1.7, "Cr": 1.87, "N": -1.75}, "charges_of_unlike_sites_e": {"N1": -1.75, "N2": -1.7, "N3": -1.77}, "mean_basin_volumes_Å3": {"Mg": 5.3, "Cr": 7.5, "N": 18.1}}, "structure": {"cell": {"a": 6.556, "b": 5.678, "c": 5.147}, "sites": [["Mg", "2a", 0, 0.1525, 0], ["Mg", "4b", 0.247, 0.3282, 0.4983], ["Cr", "2a", 0, 0.8259, 0.4885], ["N", "2a", 0, 0.1176, 0.5916], ["N", "2a", 0, 0.8214, 0.1561], ["N", "4b", 0.2215, 0.6821, 0.5934]], "relaxed_in": "r²SCAN", "starting_structure": "a calculated one from the Alexandria database"}, "ground_state": {"method": "r²SCAN", "program": "our DFT code", "energy_above_hull_meV_per_atom": 0, "magnetic_order": "none"}, "run_times": {"this_property": ["Our DFT code, r²SCAN single point with Bader charges (16 atoms, 200 k-points): 49 s on 4 vCPUs (AMD EPYC)."]}}